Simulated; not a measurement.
{"formula": "Na3Sr2TaO6", "space_group": "C2/m", "property": "relaxed structure and formation energy", "method": {"name": "r²SCAN", "program": "dft", "known_error": "On oxides and halides in our tests, it missed measured formation enthalpies by 0.07 eV per atom and volumes by 1% on average. Its competing phases and elements may have used any of our builds. Put on one zero, their energies agreed within 0.13 meV per atom in nine of ten, but about one magnetic run in fifty ended in another state."}, "notes": ["A learned potential took the relaxation's first steps, and DFT finished it. No distortion of lower symmetry was looked for, except any that an order of spins or orbitals brings, so the crystal may be unstable against one.", "The values with spin–orbit coupling rest on a further run, with no atom moved. All the others leave it out.", "The hull is built from a list of measured and predicted phases of these elements, in the same method. Most of those were relaxed by a learned potential and then loosely by DFT, which in a few left the potential's cell as it was.", "In our tests the cohesive energies of 22 transition metals missed by 0.4 eV per atom on average, and a compound carries its elements' errors in proportion.", "A label such as Na1 counts that element's sites, in the structure's order.", "The formation energy is relative to bcc Na, fcc Sr (ferromagnetic in r²SCAN, unlike the real metal; the moments lower that metal by about 8 meV per Sr atom), bcc Ta and O₂ molecules.", "Our list of phases has no other structure of this formula, so none was compared.", "In a wide-gap oxide of Ti, V, Nb, Ta, Mo or W, the gap in r²SCAN is typically 0 to 15% below the measured edge of absorption, by our tests."], "values": {"formation_energy_eV_per_atom": -2.651, "energy_above_hull_meV_per_atom": 22, "cohesive_energy_eV_per_atom": 5.3, "band_gap_eV": 4.36, "gap_is_direct": false, "least_direct_gap_eV": 4.38, "density_g_per_cm3": 5.05, "volume_Å3_per_atom": 14.27, "magnetic_order": "none", "formation_energy_with_spin_orbit_eV_per_atom": -2.649, "band_gap_with_spin_orbit_eV": 4.36, "least_direct_gap_with_spin_orbit_eV": 4.38, "dimensions_of_bonding": 3, "is_polar": false, "nearest_neighbours_Å": {"Ta–O": 2.02, "Na–O": 2.34, "Sr–O": 2.47}, "neighbours": {"Na1": "6 O (4 at 2.43 and 2 at 2.80 Å) [NaO₆ octahedron, uneven bonds, angles 73 to 107°]", "Na2": "6 O (2 at 2.34, 2 at 2.37 and 2 at 3.00 Å) [NaO₆ octahedron, uneven bonds, angles 75 to 101°]", "Sr": "6 O (2 at 2.47 and 4 at 2.49 Å)", "Ta": "6 O (2 at 2.02 and 4 at 2.03 Å) [TaO₆ octahedron]", "O1": "1 Ta at 2.02 Å, 3 Na (2 at 2.34 and 1 at 2.80 Å) and 2 Sr at 2.47 Å", "O2": "1 Ta at 2.03 Å, 3 Na (1 at 2.37, 1 at 2.43 and 1 at 3.00 Å) and 2 Sr at 2.49 Å"}, "shortest_distances_of_other_pairs_Å": {"Na–Na": 3.08, "Na–Ta": 3.28, "Na–Sr": 3.4, "Sr–Sr": 3.45, "Sr–Ta": 3.47}, "lowest_mixture_of_other_formulas": [{"formula": "Na3TaO4", "space_group": "C2/m", "share_of_atoms": 0.667, "formation_energy_eV_per_atom": -2.521, "structure_is_by_analogy": true}, {"formula": "SrO", "space_group": "Fm-3m", "share_of_atoms": 0.333, "formation_energy_eV_per_atom": -2.976, "structure_is_from": "the Materials Project"}], "energy_above_that_mixture_meV_per_atom": 22}, "structure": {"cell": {"a": 5.977, "b": 10.498, "c": 5.799, "beta": 109.74}, "sites": [["Na", "2a", 0, 0, 0], ["Na", "4g", 0, 0.3533, 0], ["Sr", "4h", 0, 0.1683, 0.5], ["Ta", "2d", 0, 0.5, 0.5], ["O", "4i", 0.2863, 0, 0.7046], ["O", "8j", 0.2064, 0.3629, 0.7151]], "relaxed_in": "r²SCAN", "before_relaxation": {"source": "a calculated one, made by putting other elements into a structure from the Materials Project or the Crystallography Open Database and relaxing it with the learned potential PET-OMat", "space_group": "C2/m", "cell": {"a": 6.039, "b": 10.596, "c": 5.88, "beta": 109.54}, "sites": [["Na", "2a", 0, 0, 0], ["Na", "4g", 0, 0.3539, 0], ["Sr", "4h", 0, 0.1681, 0.5], ["Ta", "2d", 0, 0.5, 0.5], ["O", "4i", 0.2855, 0, 0.7032], ["O", "8j", 0.2054, 0.3628, 0.7129]]}}, "notes_on_the_results": {"notes": ["Through its 6 O, each Na shares edges with 6 Na, 4 Sr and 2 Ta, and corners with 4 Sr and 2 Ta. Through its 6 O, Sr shares edges with 6 Na, 3 Sr and 3 Ta, and corners with 6 Na. Through its 6 O, Ta shares edges with 6 Na and 6 Sr, and corners with 6 Na.", "No moments survive from a start with parallel spins.", "The band gap is indirect, from the zone-boundary point k = (0, 1, 0.5) to Γ. The least direct gap lies at Γ. Here k is in the reciprocal axes of the conventional cell."]}, "run_times": {"relaxation_and_ground_state": ["The learned potential PET-MAD, first guess at the structure, which DFT may not use (12 atoms): 9 s on 4 vCPUs (AMD EPYC).", "r²SCAN single point, 3 runs (12 atoms): from 6 s (36 k-points) to 17 s (240 k-points) on 4 vCPUs, summing to 37 s.", "r²SCAN relaxation (12 atoms, 60 k-points, 5 steps): 8 s on 4 vCPUs (AMD EPYC 9R45).", "r²SCAN single point with band energies, 2 runs (12 atoms, 60 k-points): 6 s (bands at 10 k-points) and 14 s (bands at 94 k-points) on 4 vCPUs (AMD EPYC).", "r²SCAN+SOC single point with band energies (12 atoms, 36 k-points, bands at 10 k-points): 7 s on 16 vCPUs (AMD EPYC).", "Together these used 6.8 vCPU-minutes."]}}